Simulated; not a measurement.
{"formula": "Ba5CaTe6", "space_group": "C2/m", "property": "electric field gradients and quadrupole couplings", "method": {"name": "r²SCAN+rVV10", "program": "dft", "known_error": "In our tests on 74 crystals, 83 quadrupole couplings of various elements lay typically 10% from the measured ones, and within 25% four times in five, though small ones can be far off."}, "notes": ["The gradients are for atoms at rest. Vzz is the tensor's principal value of largest size. A coupling is the size of eQVzz/h, for the isotope's tabulated quadrupole moment Q (Stone, IAEA, INDC(NDS)-0833, 2021). A site's number counts its element's sites in the structure's order.", "Spin–orbit coupling is left out, which can move the gradients at and beside Te. In our tests it moved some heavy elements' by next to nothing, and Bi's in Bi₂Se₃ by over half.", "The remaining notes are on the crystal's structure and ground state.", "The gap in r²SCAN+rVV10 is typically 20 to 30% too narrow, by our tests.", "With spin–orbit coupling a gap in r²SCAN+rVV10 is usually too narrow, so it needn't be nearer the real one than the gap without."], "structure": {"cell": {"a": 8.469, "b": 14.666, "c": 8.464, "beta": 109.54}, "sites": [["Ba", "2a", 0, 0, 0], ["Ba", "4g", 0, 0.3306, 0], ["Ba", "4h", 0, 0.1658, 0.5], ["Ca", "2d", 0, 0.5, 0.5], ["Te", "4i", 0.2625, 0, 0.7427], ["Te", "8j", 0.2396, 0.3404, 0.7407]], "relaxed_in": "r²SCAN+rVV10", "starting_structure": "a calculated one from the Alexandria database"}, "values": {"sites": {"Ba1": {"Vzz_1e21_V_per_m2": 4.3, "asymmetry": 0.63, "Vzz_axis": "towards a neighbouring Te", "isotope": "137Ba", "quadrupole_coupling_size_MHz": 24.6, "highest_NQR_line_MHz": 13.1}, "Ba2": {"Vzz_1e21_V_per_m2": -2.27, "asymmetry": 0.22, "Vzz_axis": "at 13° to its shortest bond (to Te)", "isotope": "137Ba", "quadrupole_coupling_size_MHz": 13.0, "highest_NQR_line_MHz": 6.54}, "Ba3": {"Vzz_1e21_V_per_m2": 1.23, "asymmetry": 0.01, "Vzz_axis": "at 55° to its shortest bond (to Te)", "isotope": "137Ba", "quadrupole_coupling_size_MHz": 7.0, "highest_NQR_line_MHz": 3.5}, "Ca": {"Vzz_1e21_V_per_m2": -0.045, "asymmetry": 0.12, "isotope": "43Ca", "quadrupole_coupling_size_MHz": 0.044, "highest_NQR_line_MHz": 0.009}, "Te1": {"Vzz_1e21_V_per_m2": 5.53, "asymmetry": 0.36}, "Te2": {"Vzz_1e21_V_per_m2": 5.34, "asymmetry": 0.2}}}, "ground_state": {"method": "r²SCAN+rVV10", "program": "dft", "energy_above_hull_meV_per_atom": 24, "magnetic_order": "none"}, "run_times": {"this_property": ["r²SCAN+rVV10 single point with electric field gradients (12 atoms, 100 k-points): 11 s on 16 vCPUs (AMD EPYC)."]}}